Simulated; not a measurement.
{"formula": "MgSi16O32", "space_group": "P2/m", "property": "surface energy and band edges", "of": {"face": "(1 1 0)", "termination": "Si (out of Si2O3), with SiO3 (out of Si2O3) at 0.43 Å and O at 0.84 Å beneath it as cut"}, "method": {"name": "r²SCAN on a slab, with HSE06 for the band edges that are marked so", "program": "dft", "known_error": "In our tests on ten faces, ionisation energies were on average 0.4 eV off in HSE06 and 0.8 in r²SCAN, and up to 1.1 and 1.7 too low (MgO), and seven faces' affinities 0.3 and 0.4 eV off on average, and up to 0.9 and 1.2; the surface energy is untested."}, "notes": ["The cut parts groups that share a corner in the crystal, and leaves the bridging O on only one of them. Such a face may bond again in a way that wasn't found, and lie much lower.", "The band edges given are the crystal's own.", "Broken Si–O bonds may be left dangling, and a face that rebonds can have a far lower energy and other band edges.", "The surface stress is rough: in our test on one face of a metal, it went from 0.8 to 1.9 N/m with the mesh and the thickness.", "The cut isn't flat, but goes round some atoms.", "The slab is bare and stoichiometric. A learned potential (PET-OMat) chose its cut and starting positions, from which r²SCAN relaxed it, with its middle held. A reconstruction may have been missed.", "The remaining notes are on the crystal's structure and ground state.", "The gap in r²SCAN is typically 20 to 30% too narrow, by our tests."], "caution": "Some of these results are doubtful; see the notes after them.", "structure": {"cell": {"a": 9.867, "b": 8.345, "c": 10.042, "beta": 90.14}, "sites": [["Mg", "1a", 0, 0, 0], ["Si", "4o", 0.1383, 0.1877, 0.6545], ["Si", "4o", 0.1558, 0.3127, 0.3689], ["Si", "4o", 0.3451, 0.3128, 0.8671], ["Si", "4o", 0.3637, 0.1878, 0.1556], ["O", "2m", 0.1714, 0, 0.6365], ["O", "2m", 0.3323, 0, 0.1365], ["O", "2n", 0.1258, 0.5, 0.344], ["O", "2n", 0.3748, 0.5, 0.8424], ["O", "4o", 0.0233, 0.2104, 0.3274], ["O", "4o", 0.1899, 0.284, 0.5245], ["O", "4o", 0.2144, 0.2575, 0.7835], ["O", "4o", 0.2833, 0.2561, 0.282], ["O", "4o", 0.3166, 0.284, 0.0237], ["O", "4o", 0.4755, 0.2105, 0.8202]], "relaxed_in": "r²SCAN", "starting_structure": "a calculated one from the Materials Project", "slab": {"atoms": 147, "thickness_A": 19.1, "surface_cell": {"a": 10.04, "b": 12.92, "gamma": 89.9}}}, "values": {"surface_energy_J_per_m2": 1.39, "ionisation_energy_eV": 4.99, "electron_affinity_eV": 2.17, "ionisation_energy_hse06_eV": 5.18, "electron_affinity_hse06_eV": 1.93, "work_function_eV": 5.83, "gap_at_face_eV": 0.0, "tensile_surface_stress_averaged_over_directions_N_per_m": 1.1, "outer_atoms_move_out_from_slab_middle_A": {"Si": 0.17}}, "ground_state": {"method": "r²SCAN", "program": "dft", "energy_above_hull_meV_per_atom": 87, "magnetic_order": "none"}, "notes_on_the_results": {"notes": ["Relaxing moves O atoms by up to 2.7 Å, so the values are of a face that has rearranged, and may no longer end as it was cut.", "The face has states of its own at the Fermi level. Moments or a larger reconstruction could open a gap and lower the energy.", "In the slab's middle the Fermi level lies 0.8 eV under the crystal's gap. In a thick crystal, charge would pass between the face and the inside and bend the bands, so the ionisation energy and the affinity may be too low by about as much.", "HSE06 was run on a mesh that is coarse for a slab with no gap, so its band edges are less sure.", "The cut breaks 6.2 Si–O (1.60 to 1.62 Å) bonds per nm², besides 1.5 Mg–O (3.93 Å) contacts, for the two new faces together."]}, "run_times": {"this_property": ["The learned potential PET-OMat, first guess at the structure, which DFT may not use (49 atoms): 15 s on 4 vCPUs (AMD EPYC).", "The learned potential PET-OMat, screening and relaxations of candidate slabs, 6 runs: from 9 s (at most 128 atoms) to 21 min (at most 128 atoms, 9 faces) on 16 vCPUs (AMD EPYC), summing to 50 min.", "r²SCAN relaxation in a fixed cell, 7 runs (cell with vacuum): from 37 s (98 atoms, 4 k-points, 6 steps) to 3.6 min (147 atoms, 12 k-points, 9 steps) on 16 vCPUs (AMD EPYC), summing to 15 min.", "r²SCAN single point, 19 runs: from 11 s (49 atoms, 18 k-points) to 16 min (245 atoms, 21 k-points, cell with vacuum) on 16 vCPUs (AMD EPYC), summing to 57 min.", "r²SCAN single point with band energies, 5 runs: from 9 s (49 atoms, 12 k-points, bands at 1 k-point) to 8.8 min (147 atoms, 30 k-points, bands at 14 k-points, cell with vacuum) on 16 vCPUs (AMD EPYC), summing to 18 min.", "HSE06 single point with band energies (49 atoms, 12 k-points, bands at 4 k-points): 30 s on 32 vCPUs (AMD EPYC).", "HSE06 single point, 2 runs (98 atoms, 4 k-points, cell with vacuum): 91 s to 4.0 min each on 16 vCPUs (AMD EPYC).", "Together these used 39 vCPU-hours.", "These runs were for 5 cuts of its faces together."]}}